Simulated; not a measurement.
{"formula": "Y3Ir2PtZn3", "space_group": "P-62m", "property": "optical response and colour of a metal", "method": {"name": "r²SCAN", "program": "dft", "known_error": "In our tests on 21 metals, its reflectance near 633 nm missed the measured one by 4 percentage points in the median, but by 19 to 28 in copper, TiN and AuAl₂, and in an earlier test by 38 in VN."}, "notes": ["The spectrum is that of independent particles, without local fields or spin–orbit coupling. The free electrons' damping isn't calculated, but taken as 0.1 eV. The transitions between bands are smeared by 0.1 eV, and their lifetimes, which would smooth peaks and dips, are left out.", "A reflectance is a flat surface's at normal incidence, and the colour is that of its mirror reflection in daylight. They and ε are means over polarisations. The film is free-standing and has that mean ε, and the sunlight is AM1.5G. The sphere is far smaller than the wavelength, and a value for a range is a mean over photon energy. The dip is the lowest clear local minimum from 390 to 750 nm, and its place is only rough.", "The lowest plasmon is taken as the first energy at which ε₁ rises through zero with an ε₂ under 2, or under 5 if that zero is sharp. The strongest peak of energy loss can lie far higher. Over 8 eV ε₁ often grazes zero, so the plasmon can be many eV wide, and another zero could have counted. Its energy hasn't been tested against measurement."], "structure": {"cell": {"a": 7.161, "c": 3.864}, "sites": [["Y", "3f", 0.4086, 0, 0], ["Ir", "2d", "1/3", "2/3", 0.5], ["Pt", "1a", 0, 0, 0], ["Zn", "3g", 0.7469, 0, 0.5]], "relaxed_in": "r²SCAN", "starting_structure": "a calculated one from the Open Quantum Materials Database"}, "values": {"unscreened_plasma_energy_of_free_electrons_eV": 3.65, "least_unscreened_plasma_energy_over_polarisations_eV": 3.29, "polarisation_of_plasmon_and_onset": "along c", "lowest_plasmon_eV": 14.02, "interband_onset_eV": null, "reflectance_percent": {"450 nm": 51, "550 nm": 53, "633 nm": 63, "650 nm": 64}, "permittivity_at_633_nm": {"ε1": -7.7, "ε2": 19}, "dip_in_reflectance": {"wavelength_nm": 440, "reflectance_percent": 51}, "interband_ε2": {"0.5 eV": 56, "0.75 eV": 59, "1 eV": 37, "1.25 eV": 39, "1.5 eV": 37, "2 eV": 18, "3 eV": 17, "5 eV": 6.7}, "plasmonic_quality_−ε1/ε2_at_633_nm": 0.4, "colour_CIELAB": {"L*": 79, "a*": 4, "b*": 3, "C*": 5}, "sunlight_absorbed_by_an_opaque_piece_percent": 38, "daylight_through_a_10_nm_film_percent": 26, "width_of_hyperbolic_range_eV": 0.0, "absorption_of_a_small_sphere_in_water_um2_per_um3": {"400 to 700 nm": 15, "700 to 1350 nm": 4.1}, "mean_interband_ε2_from_800_to_2500_nm": 45}, "ground_state": {"method": "r²SCAN", "program": "dft", "energy_above_hull_meV_per_atom": 13, "magnetic_order": "none"}, "notes_on_the_results": {"notes": ["The free electrons' plasma energy is 3.65 eV (3.3 across c and 4.3 along c). The plasmon is given for light polarised along c, where the crystal conducts best. That polarisation's ε₁ first rises through zero at 1.11 eV, but with an ε₂ of 19 that is too damped to count as a plasmon. The lowest zero that is sharp, or has little loss, is the plasmon at 14.02 eV.", "For light polarised along c, the ε₂ of the transitions between bands is already over 1 at 0.3 eV, the lowest energy that is looked at, so no onset is given. A clear window, in which it stays under 1 just above the plasmon, is looked for only where the plasmon lies under 5 eV.", "At 633 nm, by axis, ε is −12 + 17i across c and 0.03 + 23i along c. Depending on the polarisation, it reflects 67% across c and 56% along c, a contrast of 11 points.", "The absorption of a small sphere of it in water has no strong, clear peak between 0.5 and 5 eV, but rises to 78 μm² per μm³ by 5 eV. The sphere's plasmon needs ε₁ near −3.5 and a small ε₂.", "From 0.49 eV to 1.11 eV, ε₁ is negative for one polarisation and positive for another, and that is the widest of several such stretches. But to count as hyperbolic it has to be larger in size than ε₂ in both, and no such range is 0.05 eV wide. Within that stretch it comes nearest at 0.60 eV, where ε is 13 + 67i across c and −26 + 54i along c."]}, "run_times": {"this_property": ["r²SCAN single point with independent-particle optics (9 atoms, 396 k-points, 143 bands, k·p interpolation between the k-points): 99 s on 4 vCPUs (AMD EPYC)."]}}